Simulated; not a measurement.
{"formula": "CsHSeO3", "space_group": "P-1", "property": "band gap", "method": {"name": "HSE06, without phonons or spin–orbit coupling, but for the values that name the coupling", "program": "dft", "known_error": "In our tests on crystals other than halides to which it gave 4 to 6 eV, HSE06 missed 14 measured band gaps by 0.4 eV on average, nearly always too narrow, and 28 edges of absorption by as much, either way."}, "notes": ["HSE06's band edges were sought on its k-mesh, at points where the ground state's bands lie at or near their edges, and where its own levels pointed to a narrower gap. So a place that symmetry doesn't fix is usually taken from those bands, and is only rough.", "Coordinates of k are in the reciprocal axes of the conventional cell."], "structure": {"cell": {"a": 5.558, "b": 6.149, "c": 7.099, "alpha": 110.33, "beta": 107.21, "gamma": 91.26}, "sites": [["Cs", "2i", 0.136, 0.3601, 0.2644], ["H", "2i", 0.2646, 0.9073, 0.4609], ["Se", "2i", 0.4437, 0.173, 0.8136], ["O", "2i", 0.2624, 0.8508, 0.2044], ["O", "2i", 0.2679, 0.9053, 0.6017], ["O", "2i", 0.3457, 0.3817, 0.7237]], "relaxed_in": "r²SCAN", "starting_structure": "a calculated one from the Open Quantum Materials Database"}, "values": {"band_gap_eV": 5.73, "gap_type": "indirect", "valence_top_at": "zone-boundary point k = (0, 0.5, 0)", "conduction_bottom_at": "near k = (0.32, 0.07, −0.01)", "least_direct_gap_eV": 5.89, "least_direct_gap_at": "near k = (0.2, 0.14, −0.02)", "band_gap_with_spin_orbit_eV": 5.73}, "ground_state": {"method": "r²SCAN", "program": "dft", "energy_above_hull_meV_per_atom": 0, "band_gap_eV": 4.73, "magnetic_order": "none"}, "notes_on_the_results": {"notes": ["Spin–orbit coupling doesn't change the gap in r²SCAN on this structure, and so is taken not to change HSE06's."]}, "run_times": {"this_property": ["HSE06 single point with band energies (12 atoms, 36 k-points, bands at 8 k-points): 13 s on 16 vCPUs (AMD EPYC).", "r²SCAN+SOC single point with band energies (12 atoms, 48 k-points, with a search for the band edges over many further k-points): 17 s on 16 vCPUs (Intel Xeon).", "Together these used 8.0 vCPU-minutes.", "Of these, the runs added for a study of the band edges with spin–orbit coupling (methods run: r²SCAN+SOC) used 4.5 vCPU-minutes.", "A calculation may also rest on runs that weren't added for it."]}}